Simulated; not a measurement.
{"formula": "BaMg2As2", "space_group": "I4/mmm", "property": "spin–orbit splittings at the band edges", "method": {"name": "r²SCAN with spin–orbit coupling", "program": "dft", "known_error": "In our tests on 11 semiconductors with no atom heavier than tellurium, r²SCAN's split-off energies were typically 5% under the measured ones (in Carrier and Wei, arXiv:cond-mat/0403409), while its gaps are usually too narrow, and its spin splittings have had only one test against measurement (Sakano et al., arXiv:1205.3005)."}, "notes": ["The bands, and so the gap, were made self-consistent with spin–orbit coupling, with no atom moved.", "The crystal has an inversion, which with time reversal keeps every level twofold, so no band's spins are split.", "Coordinates of k are in the reciprocal axes of the conventional cell."], "caution": "The crystal's structure or ground state is in some doubt; see the notes after the results.", "values": {"r²SCAN_gap_without_the_coupling_eV": 0.93, "r²SCAN_gap_with_the_coupling_eV": 0.93, "valence_top_at": "near k = (0.2, 0.2, 0)", "conduction_bottom_at": "zone-boundary point k = (0, 0, 1)", "valence_spin_splitting_meV": 0, "valence_spin_splitting_coefficient_α_eV_Å": 0, "conduction_spin_splitting_meV": 0, "conduction_spin_splitting_coefficient_α_eV_Å": 0}, "structure": {"cell": {"a": 4.314, "c": 13.715}, "sites": [["Ba", "2a", 0, 0, 0], ["Mg", "4d", 0, 0.5, 0.25], ["As", "4e", 0, 0, 0.3637]], "relaxed_in": "r²SCAN+rVV10", "starting_structure": "a calculated one from the Alexandria database"}, "ground_state": {"method": "r²SCAN+rVV10", "program": "dft", "energy_above_hull_meV_per_atom": 30, "magnetic_order": "none"}, "notes_on_the_results": {"notes": ["Without the coupling, neither edge is a threefold level that lies clear of the other bands, so no split-off energy is given.", "The remaining notes are on the crystal's structure and ground state.", "The crystal lies 30 meV per atom above another structure of this formula, one from the Materials Project in space group P-3m1.", "At its size, the gap in r²SCAN+rVV10 is typically 20 to 40% too narrow, by our tests, and can be under half the real one."]}, "run_times": {"this_property": ["r²SCAN single point, 2 runs (5 atoms): 5 s (64 k-points) and 12 s (288 k-points) on 4 vCPUs (AMD EPYC).", "r²SCAN single point with band energies, 2 runs (5 atoms, 200 k-points): 7 s (bands at 21 k-points) and 13 s (bands at 112 k-points) on 4 vCPUs (AMD EPYC).", "r²SCAN+SOC single point with band energies (5 atoms, 147 k-points, with a search for the band edges over many further k-points): 11 s on 16 vCPUs (AMD EPYC).", "Together these used 5.4 vCPU-minutes."]}}